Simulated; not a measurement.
{"formula": "YMgB5O10", "space_group": "P2_1/c", "property": "refractive index and optical absorption", "method": {"name": "r²SCAN by independent particles, moved to HSE06's gap, without excitons, local fields, phonons or spin–orbit coupling", "program": "dft", "known_error": "In our tests on 54 crystals with direct gaps over 1.2 eV, it missed the refractive index measured below the gap by 3% on average, while Abbe numbers were about a quarter too high, and absorption near the edge was often only half the measured."}, "notes": ["The onsets share the error of HSE06's gap. In our tests on 19 crystals other than halides to which it gave over 6 eV, HSE06 missed the measured gap, mostly an edge of absorption, by 0.65 eV on average, and was usually too narrow.", "The remaining notes are on the crystal's structure and ground state.", "The gap in r²SCAN is typically 20 to 30% too narrow, by our tests."], "values": {"refractive_index_at_long_wavelengths": 1.7, "electronic_permittivity": 2.89, "refractive_index_at_589_nm": 1.71, "refractive_index_at_589_nm_by_polarisation": {"at 20° from a": 1.7, "along b": 1.71, "at 60° from c": 1.73}, "birefringence_at_long_wavelengths": 0.025, "birefringence_at_589_nm": 0.026, "abbe_number": 82, "onset_of_direct_absorption_at_1_per_μm_eV": 8.15, "onset_above_band_gap_eV": 0.19, "onset_of_direct_absorption_at_10_per_μm_eV": 8.38, "direct_absorption_at_589_nm_per_μm": 0, "efficiency_of_an_ideal_solar_cell_0.5_μm_thick_by_direct_absorption_percent": 0.0}, "structure": {"cell": {"a": 8.545, "b": 7.576, "c": 12.268, "beta": 130.49}, "sites": [["Y", "4e", 0.0537, 0.1885, 0.2397], ["Mg", "4e", 0.4726, 0.5914, 0.8719], ["B", "4e", 0.0876, 0.6732, 0.6048], ["B", "4e", 0.1537, 0.5994, 0.9948], ["B", "4e", 0.2775, 0.0316, 0.0546], ["B", "4e", 0.3421, 0.5762, 0.258], ["B", "4e", 0.4768, 0.1889, 0.9113], ["O", "4e", 0.0253, 0.7285, 0.9796], ["O", "4e", 0.0929, 0.1072, 0.9174], ["O", "4e", 0.1165, 0.5494, 0.8748], ["O", "4e", 0.1959, 0.7097, 0.231], ["O", "4e", 0.234, 0.5282, 0.6481], ["O", "4e", 0.3128, 0.0893, 0.8033], ["O", "4e", 0.3128, 0.5337, 0.127], ["O", "4e", 0.3271, 0.6269, 0.5086], ["O", "4e", 0.4223, 0.1499, 0.4269], ["O", "4e", 0.4524, 0.1506, 0.1341]], "relaxed_in": "r²SCAN", "starting_structure": "a calculated one from the Open Quantum Materials Database"}, "ground_state": {"method": "r²SCAN", "program": "dft", "energy_above_hull_meV_per_atom": 0, "magnetic_order": "none"}, "notes_on_the_results": {"notes": ["Every transition is moved up by 1.21 eV, which makes the least direct gap 8.00 eV, as in HSE06. The band gap in HSE06 is 7.96 eV, and without phonons nothing is absorbed between the two.", "The transition across r²SCAN's least direct gap, at Γ, is forbidden or nearly so: its Kane energy 2|p|²/m is under 0.01 eV. The first transition at that point whose mean Kane energy is 1 eV or more lies 0.84 eV higher.", "Some polarisation reaches 1 per μm at 8.13 eV, and at 8.22 eV all of them do, a spread of 0.09 eV. The first polarisation lies nearly perpendicular to the ab plane and the last at 7° from a, 88° apart.", "Up to 15 eV, the mean ε₂, smoothed by 0.1 eV, has a peak of 3.8 at 10.7 eV."]}, "run_times": {"this_property": ["HSE06 single point with band energies (68 atoms, 12 k-points, bands at 7 k-points): 40 s on 16 vCPUs (AMD EPYC).", "r²SCAN single point with independent-particle optics (68 atoms, 36 k-points, 18-point k-mesh for the optics, 384 bands, k·p interpolation between the k-points): 54 s on 16 vCPUs (AMD EPYC).", "r²SCAN single point with independent-particle optics (68 atoms, 36 k-points, 1 k-point for the optics, 141 empty bands): 29 s on 16 vCPUs (AMD EPYC).", "Together these used 33 vCPU-minutes."]}}